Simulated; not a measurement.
{"formula": "Ca2MnNi4Ge3", "space_group": "P-4m2", "property": "magnetic moments under pressure", "method": {"name": "r²SCAN, from cells of slightly less and more volume with the shape and atoms relaxed, at 0 K", "program": "dft", "known_error": "In our tests of r²SCAN on three strongly magnetic metals, the net moment's fall with pressure was within 12% of the measured one in two of them, but three times too small in YFe₂, and in 29 crystals whose d ln m/d ln V was 1 or more, another meta-GGA found no magnetic order in half, and typically differed by a factor of two in the rest."}, "notes": ["The remaining notes are on the crystal's structure and ground state.", "r²SCAN can give a metal moments that are too large, or that the real one lacks, and can choose the wrong order."], "values": {"log_moment_slope_with_log_volume": 0.48, "hydrostatic_bulk_modulus_GPa": 103}, "structure": {"cell": {"a": 4.055, "c": 9.802}, "sites": [["Ca", "2g", 0, 0.5, 0.2554], ["Mn", "1a", 0, 0, 0], ["Ni", "1c", 0.5, 0.5, 0.5], ["Ni", "1d", 0, 0, 0.5], ["Ni", "2g", 0, 0.5, 0.8665], ["Ge", "1b", 0.5, 0.5, 0], ["Ge", "2g", 0, 0.5, 0.6256]], "relaxed_in": "r²SCAN", "starting_structure": "a calculated one from the Alexandria database"}, "ground_state": {"method": "r²SCAN", "program": "dft", "energy_above_hull_meV_per_atom": 40, "magnetic_order": "antiferromagnetic"}, "notes_on_the_results": {"notes": ["With 2% less and more volume (steps of 0.02 in ln V), and the shape and atoms relaxed, in the same magnetic order, the pressure changes by +2.16 and −1.98 GPa, which is a bulk modulus of 103 GPa. Each 1% of volume changes a by 0.38% and c by 0.25%.", "The integral of the spin density's size, which is 0.48 μB per atom, changes by −0.98% when squeezed and by +0.93% when stretched, so d ln m/d ln V is 0.48."]}, "run_times": {"this_property": ["r²SCAN relaxation in a fixed cell, 7 runs (20 atoms, 288 k-points, spin-polarised): from 49 s (1 step) to 3.0 min (3 steps) on 16 vCPUs, summing to 9.6 min."]}}